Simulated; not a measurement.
{"reaction": "Ni(vtms)(CO)3 → Ni(vtms)(CO)2 + CO", "what": "Loss of CO from tricarbonyl(vinyltrimethylsilane)nickel as a neutral molecule, in the gas", "ligands": {"vtms": "vinyltrimethylsilane", "CO": "carbonyl"}, "about": "Each species is calculated as one uncharged molecule in vacuum, in its lowest form found, whatever its form in a real solid, liquid or vapour. Molecules are chosen to fill series, and some have never been made.", "series": ["Loss of CO from Ni(CO)3Z (Z neutral) as a neutral molecule, in the gas"], "method": {"program": "The DFT code, in Gaussian basis sets, with all electrons and scalar relativity (X2C).", "structures": "Shapes, conformers and spins were searched with the learned potential OrbMol-v2. The lowest few of each spin were then relaxed in PBE0-D3(BJ), which also gave the harmonic vibrations. That used x2c-TZVPPall on C and H, and the energies' basis on other atoms.", "energies": "Single points on those structures, each with a search for lower electronic states, in x2c-TZVPPall (quadruple zeta from K on) with added diffuse functions, and with no counterpoise correction. Open shells are unrestricted, and so is a singlet where that lowers it. Each species has the spin that is lowest in ωB97M-V, which is the main method. ωB97M(2) is a double hybrid.", "CCSD(T)": "On restricted Hartree–Fock orbitals, in x2c-TZVPPall, plus MP2's change on going to x2c-QZVPPall with added diffuse functions. Hf to Hg instead have cc-pwCVTZ-PP and cc-pwCVQZ-PP, with core potentials. The valence is correlated, with any shells just under it, and the rest is frozen. It isn't extrapolated to a complete basis.", "thermal_terms": "An ideal gas at 1 bar, of rigid rotors with PBE0-D3(BJ)'s unscaled harmonic vibrations. The entropy of modes under about 100 cm⁻¹ is damped by Grimme's formula. Only one conformer counts, so entropies and free energies of floppy molecules are rough. All the methods share these terms, and the spin–orbit shift.", "charges_and_bond_orders": "Intrinsic charges and spin populations come from the DFT code's own form of intrinsic atomic orbitals, and bond orders are Wiberg–Mayer indices in similar orbitals.", "spin_orbit_coupling": "Only degenerate radicals' first-order lowering is counted, from their PBE0 orbitals, or for a free atom from the DFT code's built-in PBE atom."}, "check_against_measurements": "On 25 measured binding enthalpies of neutral ligands (mostly CO on transition metals, and amines and ethers on group 13), ωB97M-V is off by a mean of 13 kJ/mol (12%), and misses the marks that were set beforehand. Its changes between like molecules are 52% off, and 23 of the 27 clear ones have the right sign. The other methods' mean errors are PBE0-D3(BJ) 14% (a miss), r²SCAN-D4 17% (a miss), ωB97M(2) 27% (a miss), CCSD(T) 9.9% on 18. CCSD(T)'s leaves out 2 cases with a free Cu atom or opposed spins, withheld by a rule made after this check showed that such values can be far off.", "check_of_the_search": "Of 139 random reactions that were searched again, with 2.5 times the effort and other random starts, 0 of 263 species and 2 of 32 saddles came out over 4 kJ/mol lower. The largest fall in a barrier was 41 kJ/mol (13%). The reaction enthalpies moved by a mean of 0.1 kJ/mol (0.04%). That leaves out 1 whose repeat hadn't ended.", "products_less_reactants": {"enthalpy_at_298_K_kJ_per_mol": {"ωB97M-V": 53.5, "PBE0-D3(BJ)": 66.3, "r²SCAN-D4": 91.7, "ωB97M(2)": 109.6, "CCSD(T)": 76.7}, "agreement": "The 5 values agree on its sign. They span 56 kJ/mol, or 105% of ωB97M-V's.", "its_parts_kJ_per_mol": {"ωB97M-V electronic energy": 60.0, "spin–orbit shift": 0.0, "PBE0-D3(BJ) zero-point energy": -8.3, "heating to 298 K": 1.8}, "PBE0-D3(BJ)_entropy_at_298_K_J_per_mol_K": 151, "ωB97M-V_Gibbs_energy_at_1_bar_kJ_per_mol": {"298 K": 8, "500 K": -23, "700 K": -54}, "D3(BJ)_dispersion's_part_of_PBE0's_value_kJ_per_mol": 9.9}, "the_broken_bond_in_PBE0-D3(BJ)": {"ligand": "CO", "distances_Å": {"Ni–C": 1.808}, "bond_order": 0.62, "relaxed_force_constant_N_per_m": 205, "ligand's_intrinsic_charge_e": -0.2, "ligand's_Bader_charge_e": -0.16, "electronic_energy_to_part_the_unrelaxed_fragments_kJ_per_mol": 147, "their_relaxation_afterwards_kJ_per_mol": {"the rest": -74, "the ligand": -1}}, "repeat_with_ωB97M-V's_structures": {"reaction": {"enthalpy_at_298_K_kJ_per_mol": {"ωB97M-V": 54.0, "PBE0-D3(BJ)": 65.7, "r²SCAN-D4": 90.7, "ωB97M(2)": 109.8}, "change_from_the_first_kJ_per_mol": {"ωB97M-V electronic energy": 0.6, "zero-point energy": -0.2}}}, "ceilings_on_the_rate": {"method": "A rough ceiling, as no path was searched: the equilibrium constant, times the rate at which the two products would rejoin if every collision of hard spheres 5 Å across did so, and at most kT/h. A barrier to rejoining, a change of spin or the need to line up makes the real rate lower, perhaps by powers of ten. It's the forward rate alone, in the high-pressure limit, so a small molecule at a reactor's pressure can be far slower, and a surface far faster. The rates aren't checked against measurements, and an error of 10 kJ/mol changes one 8-fold at 300 °C. The methods share their entropies, whose error can be tenfold too, and isn't in the spread.", "200 °C": {"log10_of_the_rate_per_s": {"ωB97M-V": 12.0, "PBE0-D3(BJ)": 10.5, "r²SCAN-D4": 7.7, "ωB97M(2)": 5.8, "CCSD(T)": 9.4}, "spread_across_methods_in_powers_of_ten": 6.2, "in_ωB97M-V": {"set_by": "the products' parting", "ΔH_kJ_per_mol": 52, "log10_of_the_prefactor_of_exp(−ΔH/RT)_per_s": 17.7}}, "300 °C": {"log10_of_the_rate_per_s": {"ωB97M-V": 13.0, "PBE0-D3(BJ)": 11.8, "r²SCAN-D4": 9.5, "ωB97M(2)": 7.9, "CCSD(T)": 10.9}, "spread_across_methods_in_powers_of_ten": 5.1, "in_ωB97M-V": {"set_by": "the products' parting", "ΔH_kJ_per_mol": 51, "log10_of_the_prefactor_of_exp(−ΔH/RT)_per_s": 17.6}}, "400 °C": {"log10_of_the_rate_per_s": {"ωB97M-V": 13.1, "PBE0-D3(BJ)": 12.7, "r²SCAN-D4": 10.7, "ωB97M(2)": 9.3, "CCSD(T)": 11.9}, "spread_across_methods_in_powers_of_ten": 3.8, "at the cap that kT/h sets": ["ωB97M-V"]}}, "species": [{"species": "Ni(vtms)(CO)3", "name": "tricarbonyl(vinyltrimethylsilane)nickel", "formula": "C8H12NiO3Si", "spin": "singlet", "starts_relaxed": {"by the learned potential": 32, "by DFT, until clearly higher": 2}, "in_PBE0-D3(BJ)": {"bonds_to_the_centre": [{"ligand": "vtms", "count": 1, "binds": "by 2 of its 2 possible donor atoms", "distances_Å": {"Ni–C": [2.129, 2.147]}, "sum_of_those_bonds'_orders": 0.48, "ligand's_intrinsic_charge_e": -0.13}, {"ligand": "CO", "count": 2, "distances_Å": {"Ni–C": 1.781}, "bond_order": 0.65, "relaxed_force_constant_N_per_m": 250, "ligand's_intrinsic_charge_e": -0.18}, {"ligand": "CO", "count": 1, "distances_Å": {"Ni–C": 1.808}, "bond_order": 0.62, "relaxed_force_constant_N_per_m": 205, "ligand's_intrinsic_charge_e": -0.2}], "angles_degrees": {"C–Ni–C": [109, 110, 111], "C–Ni–vtms": [108, 109, 110]}, "centre's_charge_e": {"intrinsic": 0.7, "Bader": 0.48}, "dipole_moment_D": 2.01, "highest_filled_level_eV": -6.99, "orbital_gap_eV": 6.02, "zero_point_energy_kJ_per_mol": 471.8, "entropy_at_298_K_J_per_mol_K": 572, "strongest_harmonic_infrared_bands_[cm⁻¹,km/mol]": [[855, 135], [867, 182], [1273, 84], [2119, 1907], [2179, 363]], "atoms_Å": "Ni 0.000 0.000 0.000; C -0.518 1.511 -1.408; C -1.654 1.170 -0.710; Si -3.051 0.122 -1.402; C -3.561 -1.236 -0.220; C -2.554 -0.592 -3.059; C -4.502 1.287 -1.643; H -0.315 1.087 -2.384; H 0.053 2.398 -1.157; H -1.908 1.814 0.131; H -3.791 -0.833 0.769; H -4.458 -1.739 -0.590; H -2.778 -1.986 -0.103; H -3.390 -1.160 -3.474; H -2.308 0.198 -3.771; H -1.701 -1.269 -2.993; H -5.363 0.755 -2.055; H -4.811 1.733 -0.695; H -4.247 2.098 -2.328; C -0.775 -0.291 1.577; O -1.256 -0.479 2.588; C 0.131 -1.541 -0.936; O 0.272 -2.539 -1.459; C 1.628 0.682 0.264; O 2.670 1.098 0.440"}}, {"species": "Ni(vtms)(CO)2", "name": "dicarbonyl(vinyltrimethylsilane)nickel", "formula": "C7H12NiO2Si", "spin": "singlet", "starts_relaxed": {"by the learned potential": 32, "by DFT, until clearly higher": 1}, "in_PBE0-D3(BJ)": {"bonds_to_the_centre": [{"ligand": "vtms", "count": 1, "binds": "by 2 of its 2 possible donor atoms", "distances_Å": {"Ni–C": [1.996, 2.003]}, "sum_of_those_bonds'_orders": 0.73, "ligand's_intrinsic_charge_e": -0.32}, {"ligand": "CO", "count": 2, "distances_Å": {"Ni–C": 1.763}, "bond_order": 0.73, "relaxed_force_constant_N_per_m": 275, "ligand's_intrinsic_charge_e": -0.13}], "angles_degrees": {"C–Ni–C": [114], "C–Ni–vtms": [121, 125]}, "centre's_charge_e": {"intrinsic": 0.59, "Bader": 0.48}, "dipole_moment_D": 1.12, "highest_filled_level_eV": -7.04, "orbital_gap_eV": 5.14, "zero_point_energy_kJ_per_mol": 450.1, "entropy_at_298_K_J_per_mol_K": 525, "strongest_harmonic_infrared_bands_[cm⁻¹,km/mol]": [[493, 87], [853, 128], [866, 191], [2116, 1099], [2172, 593]], "atoms_Å": "Ni 0.000 0.000 0.000; C -0.977 -1.607 -0.669; C 0.312 -1.566 -1.210; Si 0.674 -1.041 -2.970; C -0.413 0.418 -3.424; C 0.293 -2.477 -4.116; C 2.482 -0.588 -3.142; H -1.835 -1.286 -1.252; H -1.222 -2.266 0.159; H 1.068 -2.188 -0.728; H -0.250 0.710 -4.464; H -0.197 1.285 -2.795; H -1.473 0.179 -3.312; H -0.755 -2.773 -4.034; H 0.905 -3.348 -3.870; H 0.489 -2.213 -5.158; H 3.123 -1.406 -2.804; H 2.726 -0.389 -4.188; H 2.741 0.300 -2.565; C -1.239 0.727 1.022; O -2.035 1.194 1.685; C 1.534 0.869 0.016; O 2.514 1.444 0.062"}}, {"species": "CO", "name": "carbon monoxide", "formula": "CO", "smiles": "[C-]#[O+]", "spin": "singlet"}], "run_times": ["search over shapes, conformers and spins, with the learned potential OrbMol-v2, 3 runs (2 to 25 atoms): 11 to 271 s each on 4 vCPUs (AMD EPYC, Intel Xeon).", "PBE0-D3(BJ) relaxations and vibrations, in the DFT code (25 atoms): 464 s on 16 vCPUs (AMD EPYC).", "single points in four functionals, with PBE0's charges and bond orders, in the DFT code, 2 runs (25 atoms): 142 to 193 s each on 16 vCPUs (AMD EPYC).", "PBE0-D3(BJ) relaxations and vibrations, in the DFT code (23 atoms): 550 s on 8 vCPUs (AMD EPYC).", "single points in four functionals, with PBE0's charges and bond orders, in the DFT code, 2 runs (23 atoms): 252 to 346 s each on 8 vCPUs (AMD EPYC).", "PBE0-D3(BJ) relaxations and vibrations, in the DFT code (2 atoms): 6 s on 4 vCPUs (AMD EPYC).", "single points in four functionals, with PBE0's charges and bond orders, in the DFT code, 2 runs (2 atoms): 9 to 10 s each on 4 vCPUs (AMD EPYC).", "CCSD(T) in a triple-zeta basis, and MP2 in a quadruple-zeta one, in the DFT code (25 atoms): 67 s on one H100.", "CCSD(T) in a triple-zeta basis, and MP2 in a quadruple-zeta one, in the DFT code (23 atoms): 39 s on one H200.", "CCSD(T) in a triple-zeta basis, and MP2 in a quadruple-zeta one, in the DFT code (2 atoms): 3 s on 4 vCPUs (AMD EPYC).", "PBE0-D3(BJ) single points of the two unrelaxed fragments, in the DFT code (23 atoms): 47 s on 8 vCPUs (AMD EPYC).", "ωB97M-V relaxation and vibrations, in the DFT code, 2 runs (23 to 25 atoms): 245 to 1,181 s each on 16 vCPUs (AMD EPYC, Intel Xeon).", "ωB97M-V relaxation and vibrations, in the DFT code (2 atoms): 14 s on 4 vCPUs (AMD EPYC)."]}